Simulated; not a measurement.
{"material": "amorphous Sb₂₂Ge₂₀Se₅₈", "nominal_atomic_percent": {"Ge": 20.0, "Sb": 22.0, "Se": 58.0}, "how_its_cells_were_made": "A learned potential (a NEP) cooled 6 melts of about 100 atoms (starting temperature 1200 K) at 0.7 K/ps, under 0.3 GPa, and another, PET-MAD, annealed them. VASP, in r²SCAN+rVV10 without spin, then relaxed each glass's atoms and volume at 0 K. The melts were cooled under a load, which was chosen to bring six trial glasses near their measured densities. So fast a quench leaves more disorder than a real glass has, and the composition may really crystallise or unmix.", "cell": "Number 3 of 6. One cell's values scatter about the glass's.", "atoms_in_the_cell": {"Ge": 20, "Sb": 22, "Se": 58}, "structure": {"method": "A learned potential's quench, last relaxed in r²SCAN+rVV10 by our DFT code.", "cubic_cell_side_angstrom": 14.377, "positions_angstrom": {"Ge": [[9.09, 10.05, 13.15], [9.41, 1.87, 8.11], [14.15, 10.34, 9.52], [5.76, 3.65, 0.58], [7.49, 9.12, 10.18], [7.54, 11.55, 1.99], [8.84, 8.74, 1.08], [11.7, 4.49, 7.81], [2.6, 12.43, 13.86], [0.75, 6.72, 0.84], [1.04, 0.15, 2.28], [10.64, 6.33, 1.41], [0.82, 9.28, 12.7], [2.3, 3.43, 9.4], [12.81, 7.45, 0.48], [6.32, 3.25, 3.71], [2.86, 6.75, 4.56], [12.78, 13.17, 4.08], [12.36, 1.85, 10.26], [9.76, 12.69, 10.99]], "Sb": [[11.05, 8.2, 8.8], [2.25, 9.61, 6.67], [10.65, 12.94, 0.62], [7.26, 6.68, 13.06], [4.51, 6.83, 9.87], [2.82, 12.32, 10.14], [0.69, 6.27, 7.09], [12.66, 2.08, 4.29], [7.16, 14.17, 6.24], [13.28, 0.79, 13.21], [8.05, 4.87, 10.98], [9.58, 3.06, 1.26], [4.91, 10.81, 6.71], [8.21, 9.2, 5.84], [13.83, 8.81, 4.09], [4.05, 0.34, 9.05], [4.53, 13.7, 2.1], [4.04, 3.02, 6.19], [2.5, 5.55, 12.2], [5.53, 8.65, 3.4], [11.84, 12.87, 7.64], [5.98, 2.92, 11.26]], "Se": [[10.71, 0.81, 13.6], [11.15, 11.35, 12.81], [6.45, 9.6, 0.94], [13.09, 8.19, 12.59], [1.09, 11.64, 7.78], [9.99, 11.45, 8.75], [2.6, 3.01, 11.69], [10.11, 4.86, 13.86], [14.28, 2.22, 2.24], [0.6, 6.53, 3.27], [7.49, 4.67, 2.11], [13.23, 14.07, 10.78], [7.09, 1.45, 8.24], [4.27, 6.59, 2.55], [4.34, 12.7, 12.34], [9.95, 7.43, 6.55], [13.18, 3.12, 12.08], [11.04, 0.24, 3.29], [7.67, 11.35, 11.66], [10.32, 0.36, 6.53], [12.86, 5.41, 5.96], [4.52, 13.89, 6.63], [6.01, 4.61, 5.56], [8.06, 13.28, 0.46], [7.9, 7.6, 3.78], [1.72, 9.08, 10.53], [4.86, 10.92, 9.3], [14.09, 0.1, 5.51], [4.36, 2.83, 2.4], [4.84, 5.49, 13.73], [9.53, 3.97, 7.03], [6.09, 12.19, 3.75], [13.01, 2.52, 8.1], [9.61, 10.63, 2.6], [0.73, 5.21, 9.5], [14.0, 12.59, 2.11], [2.05, 4.37, 5.23], [6.98, 6.29, 9.11], [9.99, 1.85, 10.4], [7.56, 1.27, 4.02], [6.84, 2.06, 13.53], [5.88, 8.32, 6.69], [4.39, 4.15, 8.56], [5.62, 8.36, 11.78], [2.22, 0.35, 0.18], [11.58, 5.8, 9.75], [2.31, 8.33, 14.3], [11.21, 4.27, 2.88], [2.72, 14.23, 3.93], [11.81, 11.44, 5.39], [1.67, 10.18, 4.2], [1.75, 1.4, 8.31], [13.48, 8.59, 7.82], [9.36, 8.13, 11.67], [0.47, 11.63, 13.16], [3.44, 11.4, 1.42], [1.44, 4.6, 0.18], [12.93, 9.52, 1.76]]}}, "density": {"method": "The volume that VASP's r²SCAN+rVV10 gave after the learned potential's quench.", "known_error": "It was about 4% under the measured density in 32 chalcogenide glasses and films.", "g_per_cm3": 4.87}, "thermal_conductivity": {"method": "Calculated by the harmonic theory of Allen and Feldman, in r²SCAN+rVV10 without spin, by our plane-wave PAW DFT code. That relaxed the cell's atoms again at its volume, to 0.003 eV/Å, and found its force constants by perturbation theory, at 300 eV and Γ. They were interpolated to 4×4×4 wavevectors. The long-ranged forces of the Born charges are left out in this cell, and the levels there are smeared by 0.05 eV. A mode's diffusivity sums its couplings to the others by the heat flux, and we gave that sum's delta function a Gaussian's standard deviation of 0.37 meV, which is four spacings of the lower half of the modes. The modes have Bose–Einstein statistics, and the structure is frozen at every temperature. Anharmonicity, the long free paths of sound waves, any electrons' heat and a film's interfaces are left out.", "known_error": "It usually reads low, and it failed its check on changes. For about 35 chalcogenide glasses and films at room temperature, it gave a median of about 0.75 of the measured value, and 0.6 to 1.15 for eight in ten. Most bulk selenides read about 0.7, as did Ge₂Sb₂Te₅, the best-measured film, while one laboratory's films and two Te-rich glasses mostly read high. It followed the changes among bulk Ge–Ga–Se glasses, but among like tellurides it did worse than assuming none. Other temperatures are unchecked, and many such glasses soften or crystallise below 600 K.", "at_300_k_w_per_m_k": 0.157, "along_x_y_and_z_at_300_k_w_per_m_k": [0.159, 0.143, 0.17], "by_temperature_w_per_m_k": {"100 K": 0.144, "150 K": 0.152, "200 K": 0.155, "250 K": 0.156, "300 K": 0.157, "400 K": 0.158, "500 K": 0.159, "600 K": 0.159}, "notes_on_the_results": {"cautions": ["Its response to a field was very uneven, or off by over 10% by the program's estimate, so it was run again without the field."]}}, "run_times": ["r²SCAN+rVV10 relaxation, perturbation theory with a field and Allen–Feldman sums in our DFT code (100 atoms): 1,031 s on 16 vCPUs (AMD EPYC).", "r²SCAN+rVV10 relaxation, perturbation theory and Allen–Feldman sums in our DFT code (100 atoms): 841 s on 16 vCPUs (AMD EPYC)."]}